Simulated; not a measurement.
{"formula": "LaRh3Si2", "space_group": "Imma", "property": "surface energy and work function", "of": {"face": "(0 1 0)", "terminations": ["LaRh, with Si at 1.69 Å beneath it as cut", "Si, with 2 Rh at 0.76 Å beneath it as cut"]}, "method": {"name": "r²SCAN on a slab", "program": "our DFT code", "known_error": "In our r²SCAN tests, work functions were 0.2 eV too low on average and up to 0.7 (37 faces of 16 crystals), and five elements' mean surface energies within 21% of measurement; compounds' are untested."}, "notes": ["The surface stress is rough: in our test on one face of a metal, it went from 0.8 to 1.9 N/m with the mesh and the thickness.", "The cut breaks 19.9 La–Rh (3.13 to 3.58 Å), 14.9 La–Si (3.22 to 3.34 Å), 10.0 Rh–Rh (2.84 Å) and 10.0 Rh–Si (2.48 Å) bonds per nm², for the two new faces together.", "The slab's two sides differ, so its energy and stress are their means, and any pair of numbers is in the order of the terminations.", "The slab is bare and stoichiometric. A learned potential (PET-OMat) chose its cut and starting positions, from which r²SCAN relaxed it, with its middle held. A reconstruction may have been missed, and no other thickness was tried."], "values": {"mean_surface_energy_J_per_m2": 1.9, "work_function_eV": [3.62, 4.8], "mean_tensile_surface_stress_averaged_over_directions_N_per_m": 1.4, "outer_atoms_move_out_from_slab_middle_A": [{"La": -0.04, "Rh": -0.08}, {"Si": -0.21}]}, "structure": {"cell": {"a": 7.143, "b": 9.804, "c": 5.628}, "sites": [["La", "4e", 0, 0.25, 0.7096], ["Rh", "4c", 0.25, 0.25, 0.25], ["Rh", "8f", 0.2837, 0, 0], ["Si", "8h", 0, 0.0776, 0.1975]], "relaxed_in": "r²SCAN", "starting_structure": "a calculated one from the Materials Project", "slab": {"atoms": 36, "thickness_A": 14.7, "surface_cell": {"a": 5.63, "b": 7.14, "gamma": 90.0}}}, "ground_state": {"method": "r²SCAN", "program": "our DFT code", "energy_above_hull_meV_per_atom": 0, "magnetic_order": "none"}, "notes_on_the_results": {"notes": ["Another cut of this face gives 1.96 J/m².", "The remaining notes are on the crystal's structure and ground state.", "An estimate puts this formula's other structure higher. It rests on a stored DFT result in ABINIT's r²SCAN, shifted by a fit to the scale of our DFT code's r²SCAN. Only the shift depends on a structure that a learned potential relaxed."]}, "run_times": {"this_property": ["The learned potential PET-OMat, first guess at the structure, which DFT may not use (12 atoms): 7 s on 4 vCPUs (Intel Xeon).", "The learned potential PET-OMat, screening and relaxations of candidate slabs, 3 runs (at most 112 atoms): from 46 s (1 face) to 3.4 min (12 faces) on 16 vCPUs, summing to 5.1 min.", "Our DFT code, r²SCAN relaxation in a fixed cell, 6 runs (cell with vacuum): from 55 s (36 atoms, 42 k-points, 6 steps) to 2.5 min (72 atoms, 16 k-points, 6 steps) on 16 vCPUs (AMD EPYC), summing to 8.3 min.", "Our DFT code, r²SCAN single point, 11 runs: from 24 s (12 atoms, 1,215 k-points) to 1.9 min (72 atoms, 36 k-points, cell with vacuum) on 16 vCPUs (AMD EPYC), summing to 12 min.", "Together these used 6.8 vCPU-hours.", "These runs were for 6 cuts of its faces together."]}}